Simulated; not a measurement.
{"formula": "NbCoAs", "space_group": "Pnma", "property": "dilute substitutional solute", "of": {"solute": "Al"}, "method": {"name": "r²SCAN supercell, relaxed in a fixed cell and corrected for its strain", "program": "dft", "known_error": "In pure non-magnetic metals, plain r²SCAN missed 22 measured heats of solution by 0.13 eV on average and up to 0.5, 32 changes of volume by 0.6 Å³ and up to 3.8, with transition metals' the worst, and 18 bindings with a vacancy by 0.07 eV and up to 0.2, and all three heats at saturation were 0.3 to 0.7 eV too high; no compound was checked; no magnet was checked in this functional."}, "notes": ["One atom of Al took the place of one of As or Nb or Co in a ferromagnetic supercell of 48 atoms that repeats every 9.5 Å, and the atoms were relaxed in the fixed cell. Each of three unlike sites was calculated.", "The remaining notes are on the crystal's structure and ground state.", "r²SCAN puts the magnetic metals Cr, Fe and Co too low in energy beside many of their compounds, so one that has been made can seem unstable, most of all where that element is among its competing phases.", "r²SCAN can give a metal moments that are too large, or that the real one lacks, and can choose the wrong order."], "structure": {"cell": {"a": 6.302, "b": 3.715, "c": 7.139}, "sites": [["Nb", "4c", 0.02, 0.25, 0.1712], ["Co", "4c", 0.1462, 0.25, 0.5659], ["As", "4c", 0.28, 0.25, 0.8793]], "relaxed_in": "r²SCAN", "starting_structure": "a calculated one from the Materials Project"}, "values": {"replaces": "As", "heat_of_solution_from_its_element_eV": -0.89, "chemical_potential_of_the_replaced_atom_for_that_heat_from_its_element_eV": -1.25, "heat_of_solution_at_saturation_eV": 0.6, "change_of_volume_Å3_per_solute_atom": 0.3}, "ground_state": {"method": "r²SCAN", "program": "dft", "energy_above_hull_meV_per_atom": 32, "magnetic_order": "ferromagnetic"}, "notes_on_the_results": {"notes": ["Its heat of solution on As is −0.89 eV, counted from fcc Al (space group Fm-3m), so dissolving it gives off heat. By these energies the host lies above a mixture of other phases, and so can't grow in equilibrium. The conditions that those would set stand in for its growth, and of them the one that favours the solute most is taken, with a chemical potential, counted from the element at 0 K, of −1.25 eV for As, in equilibrium with solid NbAs from the Materials Project and solid Nb₂As (structure by analogy). The heat would be 0.66 eV on Nb and 1.26 eV on Co, in the growth that favours each. So those differences needn't be site preferences. The Al prefers the site of As to that of Co by 2.15 eV where the host is grown poorest in As, and the site of As to that of Nb by 0.72 eV where it is poorest in Nb or Co. At saturation the heat on As is 0.60 eV, with chemical potentials, counted from the elements at 0 K, of −1.07 eV for Al and −0.83 eV for As, in equilibrium with elemental Co, solid NbAs from the Materials Project and solid Co₂NbAl from the Materials Project. The higher the heat at saturation, the less dissolves. The host lies 32 meV per atom above its competing phases of other formulas, and is taken as level with them for the chemical potentials, which is a convention: setting them by the host and some of those phases could move a heat by many times that much.", "With the Al on As, relaxing moves the nearest atoms: 4 Co by 0.04 Å outwards on average; 5 Nb by under 0.01 Å on average. The Al ends 0.05 Å off the site, and as nearest neighbours has 4 Co at 2.35 to 2.45 Å and 5 Nb at 2.68 Å. By the cell's stress and the host's bulk modulus, each atom of Al would swell the crystal by 0.3 Å³, or 2% of a mean atom's volume. The Al has next to no moment. It changes the crystal's net moment by −0.70 μB.", "On Nb the Al would change the volume by −1.6 Å³, and has 5 As at 2.66 to 2.70 Å, 6 Co at 2.77 to 2.86 Å and 2 Nb at 3.15 Å. On Co it would change the volume by +4.8 Å³, and has 4 As at 2.47 to 2.55 Å, 2 Co at 2.73 Å and 6 Nb at 2.81 to 2.96 Å.", "No site between the atoms was calculated. Each cell was relaxed again after the Al had been pushed 0.3 Å off its place, so that no symmetry could hold it. That gained no more than 0.02 eV. A lower form may still have been missed. Zero-point motion and the entropy of vibrations are left out."]}, "run_times": {"this_property": ["Choice of a supercell: 2 s on 16 vCPUs (AMD EPYC).", "r²SCAN single point, 6 runs (spin-polarised): from 16 s (12 atoms, 864 k-points) to 9.7 min (48 atoms, 6×6×6 k-mesh) on 16 vCPUs, summing to 23 min.", "r²SCAN relaxation in a fixed cell, 9 runs (48 atoms, 3×3×3 k-mesh, spin-polarised): from 86 s to 5.5 min (both of those: 5 steps) on 16 vCPUs, summing to 29 min.", "Together these used 14 vCPU-hours.", "Its runs, timed or not, include those on the perfect crystal, but not any shared ones behind its elements' energies and its competing phases."]}}